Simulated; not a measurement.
{"compound": "Ti(C6H8N)(NMe2)2Cl", "formula": "C10H20ClN3Ti", "g_per_mol": 265.6, "ligands_with_charges_guessed_from_their_bond_lengths": {"C6H8N": "Cc1ccc(C)[n-]1, bound by 4 C and 1 N", "NMe2": "C[N-]C, bound by 1 N", "Cl": "[Cl-], bound by 1 Cl"}, "crystal": "The start is a measured structure (at 298 K, Duarte et al., 2005, doi:10.1107/S0108270104031695; COD 2014728). As it's used here, it's in P2_1/c and is made of molecules, with 4 C10H20ClN3Ti in a primitive cell.", "method": "Plane-wave PAW DFT in VASP 6.6.1, at 520 eV, without spin–orbit coupling. rev-vdW-DF2 relaxed the crystal, with its cell and in its starting symmetry unless a mode at Γ proved clearly unstable, and the free molecule. r²SCAN-D4, r²SCAN+rVV10 and, in all but the dearest crystals, PBE0-D4 are single points on those structures. The compound is taken to stay this crystal and to evaporate whole: melting, other crystal forms, the loss of a ligand and decomposition weren't calculated, so a value doesn't show that it can be sublimed. Each molecule is in a cube that keeps it over 9 Å from its images, with a dipole correction. The crystal's k-mesh is 2×2×2 for its energies, in a primitive cell of 8.3×12.0×13.3 Å, and repeats over at least 10.5 Å for its relaxation. PBE0's exact exchange is cut off at 7 Å in both phases. No larger or smaller molecule was tried in the vapour. Its vibrations weren't calculated, so it has no vapour pressure, and the crystal's stability is untested.", "known_errors": ["In a check against measurements, rev-vdW-DF2 met our marks for enthalpies and temperatures, but missed our mark for changes between like compounds. They're mostly halides, carbonyls, cyclopentadienyls and β-diketonates, with no amide or alkoxide. Some vibrations, single points and gases' shapes were redone after its first scores.", "On 69 measured crystals the enthalpy's mean error was 13% in rev-vdW-DF2, 13% in r²SCAN-D4, 19% in r²SCAN+rVV10 and 11% in PBE0-D4, with biases of +8%, +3%, +17% and +3%. Part of that is the measurements', as two of one compound differ by 13% on average, in the 39 that have several. In rev-vdW-DF2 the change between 92 like pairs was off by 14 kJ/mol (81% of its mean size), with the right sign in 40 of the 53 changes of 10 kJ/mol or more.", "On 29, the kelvins at which a measured pressure is reached were off by 8%, 12%, 8% and 12%, in that order of methods, and the pressures by a mean 1.0, 1.6, 1.0 and 1.7 powers of ten. For the 16 metal-organics, hypothetical packings included, log10 of the calculated pressure over the measured one averaged +1.2, +1.9, +0.1 and +2.4, and 9 M(acac)3's entropies of sublimation were 12 to 20% too high, which r²SCAN+rVV10's high enthalpies offset.", "Hypothetical packings were off by 24% in 25 enthalpies and 15% in 6 temperatures, in rev-vdW-DF2. The worst temperature, ZrBr4's, was off by -44%.", "A second DFT program, our DFT code, repeated 44 early crystals' static energies on the same structures. It differed by a mean 1.5% in r²SCAN+rVV10, but was always lower in rev-vdW-DF2: by 4 to 7% for compounds with carbon, and by up to 18% for halides.", "In small crystals, 680 eV (six tested) or finer grids (five) moved the static energies by 0.6% at most. Another 3 Å on the least vacuum and the mesh's least repeat (eleven) moved them by up to 0.3%, or 2% in SbI3. A larger cell for the vibrations moved six crystals' entropies by up to 1.6%, and their lowest optical modes by up to 7%, but in 39 whose first cell had forces of over 0.04 eV/Å it moved the entropy by up to 6%, and in 17 of those a low mode by 10 to 58%. ", "For a random 30 early molecules of over 35 atoms, a longer search of the gas's shapes, from another seed, gained at most 0.6 kJ/mol (0.3% of the static energy). "], "spin": {"net_unpaired_electrons": "0", "about": "No other spin of the crystal's own molecule was calculated."}, "sublimation": [{"change": "Ti(C6H8N)(NMe2)2Cl, crystal → Ti(C6H8N)(NMe2)2Cl, gas", "static_energy_kJ_per_mol": {"rev-vdW-DF2": 113.2, "r²SCAN-D4": 100.7, "r²SCAN+rVV10": 116.3, "PBE0-D4": 96.8, "range": "19.5 kJ/mol, 18% of their mean size"}, "enthalpy_at_298_K_kJ_per_mol_guessed_as_2RT_less": {"rev-vdW-DF2": 108.3, "r²SCAN-D4": 95.8, "r²SCAN+rVV10": 111.3, "PBE0-D4": 91.9, "range": "19.4 kJ/mol, 19% of their mean size"}}], "parts_of_the_first_static_energy_kJ_per_mol": {"parting_the_rigid_molecules_in_rev-vdW-DF2": 115.7, "their_relaxing_in_the_gas_in_rev-vdW-DF2": -2.5, "the_D4_term_of_r²SCAN-D4": 57.4, "the_D4_term_of_PBE0-D4": 93.6}, "in_rev-vdW-DF2": {"mean_bonds_Å": {"measured": {"Ti–Cl": 2.321, "Ti–N": 2.017, "Ti–C": 2.399}, "relaxed_crystal": {"Ti–Cl": 2.324, "Ti–N": 2.028, "Ti–C": 2.407}, "gas": {"Ti–Cl": 2.294, "Ti–N": 2.032, "Ti–C": 2.409}}, "crystal": {"density_g_per_cm3": 1.362, "short_contacts_between_molecules_Å": {"Cl···H": 2.69, "C···H": 2.72, "N···H": 2.68}, "space_group": "P2_1/c", "hall_symbol": "-P 2ybc", "cell_Å_and_degrees": [8.305, 11.99, 13.312, 90.0, 102.261, 90.0], "fractional_sites": "Ti 0.1802 0.7853 0.1106; Cl 0.1277 0.8043 0.9329; N 0.2835 0.6423 0.1297; N 0.4075 0.8949 0.1554; N 0.9691 0.7559 0.1389; C 0.4332 0.6236 0.0921; C 0.2376 0.5465 0.1839; C 0.8600 0.7976 0.2022; C 0.4901 0.7816 0.3181; C 0.2922 0.0406 0.0234; C 0.2257 0.9028 0.2623; C 0.1689 0.9770 0.1787; C 0.3750 0.8565 0.2471; C 0.2853 0.9720 0.1158; C 0.8881 0.6665 0.0714; H 0.5345 0.5910 0.1533; H 0.4753 0.7015 0.0620; H 0.4109 0.5616 0.0286; H 0.2077 0.4736 0.1316; H 0.1300 0.5659 0.2166; H 0.3397 0.5206 0.2478; H 0.7396 0.8234 0.1547; H 0.9144 0.8691 0.2483; H 0.8362 0.7317 0.2557; H 0.5801 0.8321 0.3726; H 0.5598 0.7276 0.2761; H 0.4216 0.7299 0.3631; H 0.3839 0.1078 0.0445; H 0.1716 0.0791 0.9922; H 0.3294 0.9909 0.9628; H 0.1680 0.8833 0.3264; H 0.0566 0.0269 0.1637; H 0.8464 0.5993 0.1172; H 0.9713 0.6296 0.0261; H 0.7789 0.6995 0.0168"}, "gas": {"Ti(C6H8N)(NMe2)2Cl": {"search": "The learned potential OrbMol-v2 relaxed 32 shaken starts, with any groups turned, and no other isomer tried. DFT relaxed the shape that it has in the crystal's start, and the potential's lowest. They ended within 0.3 kJ/mol. One ring was then turned halfway to its next atom and it was relaxed again, which gained under 0.3 kJ/mol, if anything.", "ligand_atoms_at_bonding_distance": "Ti has 4 C and 1 Cl and 3 N", "dipole_D": 4.13, "structure_Å": "Ti -0.169 0.160 -0.096; Cl -0.886 0.000 -2.270; N -1.748 -0.282 0.888; N 0.964 -1.803 0.102; N 0.000 2.040 0.185; C -2.372 -1.569 0.627; C -2.420 0.461 1.933; C 1.013 3.017 0.529; C 0.544 -1.778 2.580; C 1.957 -1.598 -2.193; C 1.887 -0.022 1.187; C 2.302 0.029 -0.177; C 1.104 -1.186 1.329; C 1.742 -1.097 -0.805; C -1.224 2.715 -0.260; H -2.501 -2.157 1.558; H -1.767 -2.162 -0.075; H -3.375 -1.428 0.177; H -3.474 0.675 1.658; H -1.910 1.415 2.123; H -2.444 -0.114 2.882; H 1.231 3.679 -0.333; H 1.949 2.540 0.838; H 0.666 3.669 1.356; H 1.304 -2.412 3.067; H -0.324 -2.411 2.357; H 0.247 -0.999 3.297; H 2.803 -2.306 -2.202; H 2.187 -0.775 -2.884; H 1.065 -2.122 -2.558; H 2.135 0.681 1.979; H 2.915 0.795 -0.648; H -1.607 3.385 0.535; H -2.012 1.991 -0.512; H -1.027 3.323 -1.164"}}}, "run_times": ["r²SCAN single point on a molecule, to choose its spin, in VASP (35 atoms): 81 s on 16 vCPUs (AMD EPYC).", "rev-vdW-DF2 relaxation of a crystal and its cell in VASP (140 atoms): 1,755 s on 16 vCPUs (AMD EPYC).", "single points on a crystal, up to r²SCAN+rVV10, in VASP (140 atoms): 681 s on 16 vCPUs (Intel Xeon).", "single points on a crystal, up to PBE0, in VASP (140 atoms): 3,595 s on 32 vCPUs (AMD EPYC).", "rev-vdW-DF2 single point on a molecule in its crystal's shape, in VASP (35 atoms): 121 s on 16 vCPUs (AMD EPYC).", "a search of a molecule's shapes, with the learned potential OrbMol-v2 (35 atoms): 144 s on 8 vCPUs (AMD EPYC).", "rev-vdW-DF2 relaxation of a molecule in VASP, 3 runs (35 atoms): 756 to 1,221 s each on 16 vCPUs (AMD EPYC, Intel Xeon).", "single points on a molecule, up to r²SCAN+rVV10, in VASP (35 atoms): 342 s on 16 vCPUs (AMD EPYC).", "single points on a molecule, up to PBE0, in VASP (35 atoms): 168 s on 16 vCPUs (AMD EPYC)."]}